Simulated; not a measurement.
{"formula": "HgCr2S4", "space_group": "Fd-3m", "property": "relaxed structure and ground state", "method": {"name": "optB88-vdW", "program": "VASP 6.6.1", "in_general": "The crystal is relaxed with density functional theory in VASP, a plane-wave PAW code, using optB88-vdW, a nonlocal van der Waals functional, with spin. DFT starts from a learned potential's guess (PET-MAD or PET-OMat) where that lies near the starting structure, and from the starting structure too where the guess goes far. A few collinear magnetic orders are tried wherever a moment survives, and the relaxation keeps the starting symmetry unless such an order lowers it. All this is at 0 K, for perfectly ordered crystals, without zero-point energy, spin–orbit coupling or a Hubbard U. VASP gives the energies, forces and stresses, and our own optimiser moves the atoms and the cell, with the stress corrected for the finite cutoff.", "caveats": ["This functional's exchange is a GGA's, which makes a magnetic insulator's gap far too narrow, or closes it. In our test rev-vdW-DF2 gave NiCl₂ 1.0 eV, where HSE06 gave 4.2.", "The ground state's runs didn't search the filling of the open d or f shell, so a state of lower energy, perhaps with a gap, may have been missed."]}, "notes": ["This functional's exchange is a GGA's, which makes a magnetic insulator's gap far too narrow, or closes it. In our test rev-vdW-DF2 gave NiCl₂ 1.0 eV, where HSE06 gave 4.2."], "values": {"volume_Å3_per_atom": 19.67, "density_g_per_cm3": 5.22, "formation_energy_eV_per_atom": -0.648, "band_gap_eV": 0.0, "magnetic_order": "ferromagnetic", "net_spin_moment_μB_per_formula_unit": 6.0, "largest_atomic_spin_moment_μB": 2.72}, "structure": {"origin_choice": 2, "cell": {"a": 10.328}, "sites": [["Hg", "8a", 0.125, 0.125, 0.125], ["Cr", "16d", 0.5, 0.5, 0.5], ["S", "32e", 0.2666, 0.2666, 0.2666]], "relaxed_in": "optB88-vdW", "starting_structure": "a calculated one from the Materials Project", "before_relaxation": {"space_group": "Fd-3m", "origin_choice": 2, "cell": {"a": 10.3}, "sites": [["Hg", "8a", 0.125, 0.125, 0.125], ["Cr", "16d", 0.5, 0.5, 0.5], ["S", "32e", 0.2659, 0.2659, 0.2659]]}}, "notes_on_the_results": {"notes": ["Relaxed HgCr₂S₄: space group Fd-3m, 14 atoms in the primitive cell, 19.67 Å³ per atom, 5.22 g/cm³", "Neighbours: Hg has 4 S at 2.53 Å [HgS₄ tetrahedron]. Cr has 6 S at 2.42 Å [CrS₆ octahedron, angles 82 to 98°]. S has 3 Cr at 2.42 Å and 1 Hg at 2.53 Å. The shortest Cr–Cr distance is 3.65 Å.", "Formation energy: −0.648 eV per atom, from β-Hg (space group I4/mmm; optB88-vdW puts this form 26 meV per atom lower than α-Hg), antiferromagnetic bcc Cr (space group Im-3m) and orthorhombic S₈ (space group Fddd).", "Magnetism: ferromagnetic, with a net moment of 6.00 μB per formula unit (μ₀M = 0.507 T). The moments within atomic spheres, whose radii are about 0.4 of each atom's shortest bond and so grow with it, are Cr 2.72, S −0.05 μB.", "This is the lowest state found from five collinear starts. On the structure relaxed from parallel spins, rougher runs with fewer k-points give the states these energies in meV per Cr, by the share of Cr–Cr pairs that are opposed: parallel, 0; 1/3 at 3.65 Å and 2/3 at 6.32 Å, +7.7; 2/3 at 3.65 Å and 1/3 at 6.32 Å, +34; 2/3 at 3.65 Å and 2/3 at 6.32 Å, +45. With each relaxed and with the full k-points, the best other state lies 7.0 meV per Cr higher. The gap depends on that small lead: on the k-points of the final runs in optB88-vdW, the opposed order at +7.0 meV per Cr has a gap of about 0.8 eV, where this one has none. The list leaves out the state without moments, which lies at +1355.", "Band gap (optB88-vdW): none, as the valence and conduction bands overlap, by at least 0.20 eV. The density of states at the Fermi level, averaged over about 0.1 eV, is under 0.02 per eV per atom. It is a half-metal: the majority spin has a gap of 0.83 eV, with the Fermi level 0.13 eV above the gap's lower edge."]}, "run_times": {"this_calculation": ["VASP, optB88-vdW single point, 6 runs (14 atoms): from 52 s (16 k-points, spin-polarised, light settings) to 3.8 min (6×6×6 k-mesh, spin-polarised) on 16 vCPUs, summing to 12 min.", "VASP, optB88-vdW single point, 3 runs (28 atoms, spin-polarised): from 4.4 min (54 k-points, light settings) to 7.5 min (108 k-points) on 32 vCPUs, summing to 18 min.", "The learned potential PET-OMat, finite-difference Hessian to precondition DFT's relaxation, 2 runs: 9 s (14 atoms) and 11 s (28 atoms) on 4 vCPUs (AMD EPYC).", "VASP, optB88-vdW relaxation (14 atoms, 4×4×4 k-mesh, spin-polarised, 3 steps): 5.7 min on 16 vCPUs (AMD EPYC).", "VASP, optB88-vdW relaxation (28 atoms, 36 k-points, spin-polarised, 3 steps): 12 min on 32 vCPUs (AMD EPYC).", "VASP, optB88-vdW single point with band energies (14 atoms, 6×6×6 k-mesh, bands at 121 k-points, spin-polarised): 14 min on 16 vCPUs (Intel Xeon).", "Together these used 25 vCPU-hours."]}}